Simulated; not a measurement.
{"property": "hyperfine couplings of a paramagnetic defect, as ESR and ENDOR would see them", "host": "α-quartz SiO₂", "formula": "SiO2", "defect": "an interstitial N", "symbol": "N_i", "charge": 0, "spin_S": "1/2", "method": "Every coupling is calculated by DFT, and not measured, in the plane-wave PAW program VASP 6.6.1 (a patched build), with the tensors as in Szász, Hornos, Marsman and Gali (Phys. Rev. B 88, 075202). Each is under its method's name: the screened hybrid HSE06; DD-PBE0, an unscreened hybrid with a share of 1/ε∞ = 0.417 of exact exchange (with ε∞ from r²SCAN in our DFT code); the meta-GGA r²SCAN; or the GGA PBEsol. With less exact exchange a trapped carrier tends to spread further. The cell has 144 sites, on r²SCAN's lattice from our DFT code, with the Γ point alone, a cutoff of 400 eV and the PAW files N, O and Si_GW. The starting structure and the spin came from an earlier search over sites, shapes and spins, in r²SCAN and HSE06 in our DFT code. HSE06 relaxed it at that spin, aiming at forces under 0.05 eV/Å. Each method was then made self-consistent at that one structure and spin, from HSE06's orbitals. The contact term includes VASP's perturbative term for the core's polarisation at N and O, which VASP finds with a GGA's potential in every method. It leaves out the frozen core's polarisation at Si. The calculation is scalar-relativistic, with no spin–orbit coupling, and so has no g shift and no orbital term. It has no vibrations either. Nuclear spins, moments and abundances are from EasySpin's table, after Stone (IAEA INDC(NDS)-0658 and 0650).", "lab_check": "For nuclei other than transition-metal guests' own, the method passed its check against 73 measured couplings of 45 centres: HSE06's median error in a coupling's size was 7%, with 65 within 30%. DD-PBE0's was 7%, r²SCAN's 10% and PBEsol's 19%. HSE06's median error in 16 measured quadrupole couplings' sizes was 8%, and 58 of 71 centres had the point group of their source's model. Signs weren't checked, and many of the measured values were read from abstracts or from others' tables. Another 8 measured centres have no finished calculation.", "known_error": "In tests in HSE06 on a few centres, the largest coupling of the atom with the most spin changed by up to 7% in a cell twice as large (5 centres, in SiC, AlN, Si₃N₄ and HfO₂), by up to 3% with a higher cutoff and finer grids (9 centres), and by under 1% when relaxed further (10). In the first two of those tests, weaker couplings changed by up to 11% and 6%. All of those were at the Γ point. For five more centres in smaller cells of InGaZnO₄, In₂O₃ and ZnO, three of them at a mean-value point, the higher cutoff and finer grids changed none by over 4%. In narrower gaps the spin reaches further, and the errors are larger: for Se⁺ in Si, in PBEsol, 512 sites on a mesh changed the nearest Si's coupling by about 20%, and a weaker one by over a factor of two. Each PAW file was tested on a few small radicals or free ions, against all-electron X2C in PySCF in the same functional, with the coupling's operator by our own code. Each isotope below has VASP's error in a for the worst test with s-like spin, and for the worst with pure p or d spin, whose a comes from polarisation alone, where there was such a test. Those errors are percentages of the all-electron HSE06 value, and a positive one lies on the side away from zero. With p or d spin, much of r²SCAN's and PBEsol's difference from HSE06 in a is this error in the core's treatment, so b and the atoms' spins compare the functionals more fairly. The field gradients weren't tested in that way. Quadrupole couplings of B, Zn, Ga, Ge and In may be somewhat off. Searching 47 defects again, with three times the random moves, found a state that was over 0.1 eV lower at 5 of their 154 stable charges (3%), all in oxides.", "definitions": "Couplings are for H = S·A·I, with the state's whole spin S, and include the sign of the isotope's magnetic moment. The isotropic part a is the contact term. The axial part b is half of the dipolar principal value of largest size, so an axial tensor has a + 2b along its axis and a − b across it. At g = 2, 28.0 MHz splits a line by 1 mT. Vzz is the electric field gradient's principal value of largest size, and η is |Vxx − Vyy|/|Vzz|. In the methods other than HSE06, b and Vzz are from the principal values whose axes lie nearest to HSE06's. An atom's spin is the net spin, in electrons, of all the space that is nearer to it than to any other atom, so a vacancy's is shared among its neighbours. The parts by angular momentum are those within its PAW sphere, which misses much of a diffuse orbital and can take in some of a neighbour's. Places are in Å from the defect's middle. They and the axes are in the Cartesian frame of the primitive cell below. A small v is a vacancy.", "notes": ["A list of an atom's neighbours stops at twelve, so more can lie within its range of lengths."], "structure_in_HSE06": {"in_words": "One N lies on a 2-fold site of O, with 1 O at 1.31 Å and 2 Si at 1.74 Å. One O lies between the sites, with 1 N at 1.31 Å, 4 Si at 2.41 to 3.03 Å and 7 O at 2.57 to 2.91 Å. Those two atoms are 1.31 Å apart.", "atoms_as_element_x_y_z_spin": ["N -0.27 -0.56 0.21 0.36", "O 0.27 0.56 -0.21 0.57", "Si 0.87 -1.16 1.38 0.01", "Si -1.80 -0.92 -0.53 0.01"]}, "spin_on_all_atoms_by_element": {"HSE06": {"N": 0.36, "O": 0.62, "Si": 0.02}, "DD-PBE0": {"N": 0.35, "O": 0.64, "Si": 0.02}, "r²SCAN": {"N": 0.37, "O": 0.61, "Si": 0.02}, "PBEsol": {"N": 0.37, "O": 0.6, "Si": 0.03}}, "isotopes": {"¹⁷O": {"I": "5/2", "γ/2π_MHz/T": -5.774, "Q_barn": -0.0256, "natural_abundance_percent": 0.038, "tests_on_radicals": {"with s-like spin": {"all_electron_a_in_HSE06_MHz": -275, "VASP's_error_percent": {"HSE06": 3, "r²SCAN": 15, "PBEsol": 6}}, "with pure p spin": {"all_electron_a_in_HSE06_MHz": -58.8, "VASP's_error_percent": {"HSE06": 5, "r²SCAN": 69, "PBEsol": 19}}, "VASP's_error_in_b_in_HSE06_percent": 2}}, "¹⁴N": {"I": "1", "γ/2π_MHz/T": 3.078, "Q_barn": 0.02044, "natural_abundance_percent": 99.632, "tests_on_radicals": {"with s-like spin": {"all_electron_a_in_HSE06_MHz": 127, "VASP's_error_percent": {"HSE06": 2, "r²SCAN": 13, "PBEsol": 5}}, "with pure p spin": {"all_electron_a_in_HSE06_MHz": 26.2, "VASP's_error_percent": {"HSE06": 6, "r²SCAN": 67, "PBEsol": 22}}, "VASP's_error_in_b_in_HSE06_percent": 3}}, "²⁹Si": {"I": "1/2", "γ/2π_MHz/T": -8.465, "natural_abundance_percent": 4.6832, "tests_on_radicals": {"with s-like spin": {"all_electron_a_in_HSE06_MHz": -416, "VASP's_error_percent": {"HSE06": 1, "r²SCAN": -5, "PBEsol": 2}}, "with pure p spin": {"all_electron_a_in_HSE06_MHz": -145, "VASP's_error_percent": {"HSE06": 3, "r²SCAN": -15, "PBEsol": 8}}, "VASP's_error_in_b_in_HSE06_percent": -1}}}, "about_the_shells": "No symmetry was imposed on the runs. The approximate point group has those of the crystal's operations that keep the nearby atoms within 0.07 Å (0.2 Å in a flexible network, if its bonds match), and the main spins and their couplings within 15%, in HSE06 or on a mesh if one was run. Spins and tensors are averaged over it, since the supercell and its k-point often have less symmetry than the defect. Where they split like nuclei by more than that, the group found is too low. A shell is the nuclei of one element that lie about as far from the defect's middle and whose principal values match within about 5% of the largest, by symmetry or by chance. Its values are their mean, and its place, neighbours and axis are those of one of them. Only the defect's own atoms, those with the most spin and the most strongly coupled are given, and none that lies nearly as close to the defect's image in the next cell. The values are for one frozen structure, whose spin can be gathered on fewer atoms than ESR finds. A real centre that hops or tunnels between like distortions shows their average, and one on another of the host's sites may differ.", "approximate_point_group": "C1", "shells": [{"nucleus": "¹⁷O", "count": 1, "role": "the defect's own and the one with the most spin in HSE06", "place_Å": "0.27 0.56 -0.21", "neighbours": "1 N at 1.31 Å", "spin_on_each_atom": {"HSE06": 0.575, "DD-PBE0": 0.602, "r²SCAN": 0.559, "PBEsol": 0.532}, "spin_in_its_sphere_in_HSE06": {"s": 0.009, "p": 0.481}, "isotropic_a_MHz": {"HSE06": -43.7, "DD-PBE0": -61.0, "r²SCAN": -72.5, "PBEsol": -18.9}, "core's_part_of_a_in_HSE06_MHz": 82.6, "axial_b_MHz": {"HSE06": -99.6, "DD-PBE0": -105, "r²SCAN": -97.6, "PBEsol": -89.6}, "principal_values_in_HSE06_MHz": [-243, 57.4, 54.4], "axis_of_b_in_HSE06": "-0.48 0.51 0.71", "quadrupole_coupling_eQVzz/h_MHz": {"HSE06": 15.3, "DD-PBE0": 15.8, "r²SCAN": 15.1, "PBEsol": 14.2}, "η_in_HSE06": 0.52}, {"nucleus": "¹⁴N", "count": 1, "role": "the defect's own", "place_Å": "-0.27 -0.56 0.21", "from_the_nearest_atom_with_the_most_spin_Å": 1.31, "neighbours": "1 O at 1.31 Å and 2 Si at 1.74 Å", "spin_on_each_atom": {"HSE06": 0.36, "DD-PBE0": 0.346, "r²SCAN": 0.368, "PBEsol": 0.372}, "spin_in_its_sphere_in_HSE06": {"s": 0.008, "p": 0.226}, "isotropic_a_MHz": {"HSE06": 10.4, "DD-PBE0": 13.7, "r²SCAN": 19.0, "PBEsol": 4.6}, "core's_part_of_a_in_HSE06_MHz": -18.8, "axial_b_MHz": {"HSE06": 19.5, "DD-PBE0": 19.1, "r²SCAN": 20.2, "PBEsol": 19.3}, "principal_values_in_HSE06_MHz": [49.4, -9.36, -8.86], "axis_of_b_in_HSE06": "-0.48 0.51 0.72", "quadrupole_coupling_eQVzz/h_MHz": {"HSE06": 3.85, "DD-PBE0": 4.03, "r²SCAN": 3.92, "PBEsol": 3.57}, "η_in_HSE06": 0.03}, {"nucleus": "²⁹Si", "count": 1, "place_Å": "-1.80 -0.92 -0.53", "from_the_nearest_atom_with_the_most_spin_Å": 2.56, "neighbours": "3 O at 1.60 Å and 1 N at 1.74 Å", "spin_on_each_atom": {"HSE06": 0.009, "DD-PBE0": 0.007, "r²SCAN": 0.008, "PBEsol": 0.011}, "spin_in_its_sphere_in_HSE06": {"s": -0.002, "p": -0.001, "d": 0.005}, "isotropic_a_MHz": {"HSE06": 20.8, "DD-PBE0": 22.4, "r²SCAN": 23.7, "PBEsol": 19.0}, "axial_b_MHz": {"HSE06": 0.75, "DD-PBE0": 0.73, "r²SCAN": 0.79, "PBEsol": 0.84}, "principal_values_in_HSE06_MHz": [22.3, 20.8, 19.3]}, {"nucleus": "²⁹Si", "count": 1, "place_Å": "0.87 -1.16 1.38", "from_the_nearest_atom_with_the_most_spin_Å": 2.41, "neighbours": "3 O at 1.60 to 1.61 Å and 1 N at 1.74 Å", "spin_on_each_atom": {"HSE06": 0.011, "DD-PBE0": 0.009, "r²SCAN": 0.011, "PBEsol": 0.014}, "spin_in_its_sphere_in_HSE06": {"s": -0.002, "d": 0.005}, "isotropic_a_MHz": {"HSE06": 17.0, "DD-PBE0": 18.4, "r²SCAN": 19.3, "PBEsol": 15.5}, "axial_b_MHz": {"HSE06": 0.95, "DD-PBE0": 0.92, "r²SCAN": 0.99, "PBEsol": 1.08}, "principal_values_in_HSE06_MHz": [18.9, 17.0, 15.2]}, {"nucleus": "¹⁷O", "count": 1, "place_Å": "-0.18 3.05 0.60", "from_the_nearest_atom_with_the_most_spin_Å": 2.65, "neighbours": "2 Si at 1.60 to 1.61 Å", "spin_on_each_atom": {"HSE06": 0.008, "DD-PBE0": 0.007, "r²SCAN": 0.01, "PBEsol": 0.012}, "spin_in_its_sphere_in_HSE06": {"s": 0.001, "p": 0.006}, "isotropic_a_MHz": {"HSE06": -6.11, "DD-PBE0": -5.83, "r²SCAN": -7.55, "PBEsol": -6.99}, "core's_part_of_a_in_HSE06_MHz": 0.96, "axial_b_MHz": {"HSE06": -1.65, "DD-PBE0": -1.53, "r²SCAN": -1.91, "PBEsol": -2.02}, "principal_values_in_HSE06_MHz": [-9.4, -4.47, -4.44], "axis_of_b_in_HSE06": "-0.09 0.97 0.21", "quadrupole_coupling_eQVzz/h_MHz": {"HSE06": -5.7, "DD-PBE0": -5.79, "r²SCAN": -5.45, "PBEsol": -5.39}, "η_in_HSE06": 0.12}, {"nucleus": "²⁹Si", "count": 1, "place_Å": "1.84 1.16 3.12", "from_the_nearest_atom_with_the_most_spin_Å": 3.73, "neighbours": "4 O at 1.61 Å", "spin_on_each_atom": {"HSE06": 0.0, "DD-PBE0": 0.0, "r²SCAN": 0.0, "PBEsol": 0.001}, "isotropic_a_MHz": {"HSE06": -0.99, "DD-PBE0": -0.85, "r²SCAN": -1.12, "PBEsol": -1.32}, "axial_b_MHz": {"HSE06": -0.27, "DD-PBE0": -0.27, "r²SCAN": -0.27, "PBEsol": -0.27}, "principal_values_in_HSE06_MHz": [-1.52, -0.79, -0.64], "axis_of_b_in_HSE06": "0.47 0.41 0.78"}, {"nucleus": "²⁹Si", "count": 1, "place_Å": "1.87 1.23 -2.32", "from_the_nearest_atom_with_the_most_spin_Å": 2.74, "neighbours": "4 O at 1.61 to 1.62 Å", "spin_on_each_atom": {"HSE06": 0.001, "DD-PBE0": 0.001, "r²SCAN": 0.001, "PBEsol": 0.002}, "isotropic_a_MHz": {"HSE06": 0.72, "DD-PBE0": 0.74, "r²SCAN": 0.45, "PBEsol": 0.52}, "axial_b_MHz": {"HSE06": -0.54, "DD-PBE0": -0.55, "r²SCAN": -0.53, "PBEsol": -0.56}, "principal_values_in_HSE06_MHz": [1.27, 1.24, -0.36], "axis_of_b_in_HSE06": "-0.59 -0.32 0.74"}, {"nucleus": "²⁹Si", "count": 1, "place_Å": "0.84 -1.05 -4.08", "from_the_nearest_atom_with_the_most_spin_Å": 4.23, "neighbours": "4 O at 1.61 Å", "spin_on_each_atom": {"HSE06": 0.0, "DD-PBE0": 0.0, "r²SCAN": 0.0, "PBEsol": 0.0}, "isotropic_a_MHz": {"HSE06": -0.57, "DD-PBE0": -0.46, "r²SCAN": -0.68, "PBEsol": -0.87}, "axial_b_MHz": {"HSE06": -0.19, "DD-PBE0": -0.19, "r²SCAN": -0.19, "PBEsol": -0.18}, "principal_values_in_HSE06_MHz": [-0.95, -0.43, -0.32], "axis_of_b_in_HSE06": "-0.11 0.40 0.91"}], "agreement_between_methods": {"about": "Each is against HSE06. The overlap is 1 − Σ|s − s′|/Σ(|s| + |s′|) over all atoms, and is 1 where their spins are the same. The counts and the mean are over the shells above that have a principal value of 5 MHz or more in HSE06, and the mean is of the changes' sizes, in the principal value whose axis lies nearest to that of HSE06's largest.", "DD-PBE0": {"overlap_of_the_atoms'_spins": 0.97, "shells_with_the_same_sign_of_a": "5 of 5", "same_strongest_shell": true, "mean_change_in_the_largest_principal_value_percent": 7}, "r²SCAN": {"overlap_of_the_atoms'_spins": 0.98, "shells_with_the_same_sign_of_a": "5 of 5", "same_strongest_shell": true, "mean_change_in_the_largest_principal_value_percent": 15}, "PBEsol": {"overlap_of_the_atoms'_spins": 0.96, "shells_with_the_same_sign_of_a": "5 of 5", "same_strongest_shell": true, "mean_change_in_the_largest_principal_value_percent": 13}}, "host_crystal": {"space_group": "P3_221", "primitive_cell_Å": ["4.9192 0.0000 0.0000", "-2.4596 4.2602 0.0000", "0.0000 0.0000 5.4160"], "supercell_matrix": [[-2, 1, 0], [-2, -3, 0], [2, 1, 2]], "nearest_image_Å": 13}, "run_times": ["a rough start in PBEsol or PBEsol+U, an HSE06 relaxation, and the couplings in HSE06 and then in the three other methods, in VASP (145 atoms): 5,541 s on 16 vCPUs (AMD EPYC)."]}